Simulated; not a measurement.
{"formula": "AgClO4·H2O", "space_group": "Pbca", "property": "electric field gradients and quadrupole couplings", "method": {"name": "r²SCAN+rVV10", "program": "dft", "known_error": "In our tests on 74 crystals, 83 quadrupole couplings of various elements lay typically 10% from the measured ones, and within 25% four times in five, though small ones can be far off."}, "notes": ["The gradients are for atoms at rest. Vzz is the tensor's principal value of largest size. A coupling is the size of eQVzz/h, for the isotope's tabulated quadrupole moment Q (Stone, IAEA, INDC(NDS)-0833, 2021). A site's number counts its element's sites in the structure's order.", "Our tests had no ²H. Where water or a CH₃, NH₃ or NH₄ group turns, a measured coupling is an average, and can be far smaller.", "The remaining notes are on the crystal's structure and ground state.", "r²SCAN+rVV10 puts Cu's and Ag's filled d levels too high, so such a compound's gap is typically 0.8 to 1.5 eV too narrow, and can close."], "caution": "Some of these results are doubtful; see the notes after them.", "values": {"sites": {"Ag": {"Vzz_1e21_V_per_m2": -7.93, "asymmetry": 0.3}, "H1": {"Vzz_1e21_V_per_m2": 3.74, "asymmetry": 0.11, "isotope": "2H", "quadrupole_coupling_size_MHz": 0.258, "highest_NQR_line_MHz": 0.201}, "H2": {"Vzz_1e21_V_per_m2": 3.68, "asymmetry": 0.11, "isotope": "2H", "quadrupole_coupling_size_MHz": 0.255, "highest_NQR_line_MHz": 0.198}, "Cl": {"Vzz_1e21_V_per_m2": -0.49, "asymmetry": 0.91, "Vzz_axis": "at 15° to its shortest bond (to O)", "isotope": "35Cl", "quadrupole_coupling_size_MHz": 0.971, "highest_NQR_line_MHz": 0.549}, "O1": {"Vzz_1e21_V_per_m2": 19.7, "asymmetry": 0.09, "isotope": "17O", "quadrupole_coupling_size_MHz": 12.2, "highest_NQR_line_MHz": 3.66}, "O2": {"Vzz_1e21_V_per_m2": 19.4, "asymmetry": 0.04, "isotope": "17O", "quadrupole_coupling_size_MHz": 12.0, "highest_NQR_line_MHz": 3.61}, "O3": {"Vzz_1e21_V_per_m2": -12.7, "asymmetry": 0.79, "isotope": "17O", "quadrupole_coupling_size_MHz": 7.87, "highest_NQR_line_MHz": 2.16}, "O4": {"Vzz_1e21_V_per_m2": 19.9, "asymmetry": 0.06, "isotope": "17O", "quadrupole_coupling_size_MHz": 12.3, "highest_NQR_line_MHz": 3.69}, "O5": {"Vzz_1e21_V_per_m2": 20.0, "asymmetry": 0.08, "isotope": "17O", "quadrupole_coupling_size_MHz": 12.4, "highest_NQR_line_MHz": 3.71}}}, "structure": {"cell": {"a": 7.435, "b": 13.096, "c": 8.24}, "sites": [["Ag", "8c", 0.1173, 0.1589, 0.2407], ["H", "8c", 0.1453, 0.6331, 0.5163], ["H", "8c", 0.1561, 0.5298, 0.4232], ["Cl", "8c", 0.1043, 0.6282, 0.8715], ["O", "8c", 0.0099, 0.1923, 0.5286], ["O", "8c", 0.011, 0.5375, 0.8206], ["O", "8c", 0.1386, 0.6029, 0.4083], ["O", "8c", 0.1583, 0.6875, 0.7291], ["O", "8c", 0.2354, 0.1009, 0.9637]], "relaxed_in": "r²SCAN+rVV10", "starting_structure": "a measured one from the Crystallography Open Database"}, "ground_state": {"method": "r²SCAN+rVV10", "program": "dft", "energy_above_hull_meV_per_atom": 112, "magnetic_order": "none"}, "notes_on_the_results": {"notes": ["By Löwdin's projections, Cl's p orbital along the axis of Vzz holds 1.00 electrons, and the two across it 1.01 each on average. These counts move charge from anions to cations, so they compare only between sites with like neighbours, and to about 0.03 electron. In our tests an imbalance of under 0.2 electron followed the gradient poorly.", "Where the asymmetry is near 1, Vzz's sign and axis say little.", "The remaining notes are on the crystal's structure and ground state.", "Its volume ends 7% smaller than in the measured structure from which it began. The calculation leaves out thermal and zero-point expansion."]}, "run_times": {"this_property": ["r²SCAN+rVV10 single point with electric field gradients (72 atoms, 48 k-points): 44 s on 16 vCPUs (Intel Xeon).", "r²SCAN+rVV10 single point (72 atoms, 48 k-points): 66 s on 16 vCPUs (Intel Xeon).", "Together these used 29 vCPU-minutes."]}}